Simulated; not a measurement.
{"formula": "HoAgPb", "space_group": "P6_3mc", "property": "electron–phonon coupling and superconductivity", "method": {"name": "Harmonic phonons and their coupling to the electrons by linear response in r²SCAN, without spin–orbit coupling, and then the isotropic Eliashberg equations, with an assumed μ* of 0.13, the conventional value (arXiv:cond-mat/9604124), which we take at the phonons' root mean square energy", "program": "our DFT code", "known_error": "In our tests on 39 superconductors it gave 0.3 to 5.5 times the measured transition temperature, and typically 1.3 times, on 20 its λ was typically 1.5 times the value inferred from experiment, and a few metals that hardly superconduct, or don't, got transitions of up to 12 K, but no crystal in those tests has 4f moments."}, "notes": ["The mesh of phonons stands for a supercell 14 Å wide. The electrons' smearing of 0.4 eV, with which the phonons were calculated, can hide a weak charge-density wave. For the sums over the Fermi surface, the phonons and their coupling were interpolated onto a much denser mesh.", "The 4f moments of Ho, which would break the pairs and could remove any transition, are left out. Spin–orbit coupling is left out, which may matter with Pb.", "A transition temperature of zero means that none was found down to 0.1 K.", "The remaining notes are on the crystal's structure and ground state.", "Ho is calculated as trivalent, with its 4f electrons held in the core, so their moment and levels are left out. Its PAW file is pslibrary's, regenerated with an added f projector that was set by agreement with VASP.", "The ground state's values with spin–orbit coupling are our DFT code's without it, plus the changes that VASP finds in r²SCAN, since our DFT code can't add it with our PAW files that hold 4f electrons in the core."], "caution": "Some of these results are doubtful; see the notes after them.", "structure": {"cell": {"a": 4.753, "c": 7.481}, "sites": [["Ho", "2a", 0, 0, 0], ["Ag", "2b", "1/3", "2/3", 0.1788], ["Pb", "2b", "1/3", "2/3", 0.7802]], "relaxed_in": "r²SCAN", "starting_structure": "a calculated one from the Materials Project"}, "values": {"electron_phonon_coupling_lambda": 0.1, "lambda_by_the_element_that_moves": {"Ho": 0.03, "Ag": 0.03, "Pb": 0.04}, "three_lowest_branches_share_of_lambda_percent": 30, "most_strongly_coupled_share_of_the_zone_that_gives_half_of_lambda_percent": 19, "superconducting_temperature_without_4f_moments_K": 0.0, "superconducting_temperature_at_other_mu_star_without_4f_moments_K": {"0.10": 0, "0.16": 0}, "superconducting_temperature_anisotropic_without_4f_moments_K": 0.0, "sommerfeld_coefficient_with_phonon_enhancement_mJ_per_K2_per_mol_of_formula_units": 0.96, "states_of_both_spins_at_fermi_level_per_eV_per_atom": 0.12, "plasma_energy_eV": 2.0, "root_mean_square_fermi_speed_1e6_m_per_s": 0.54, "coupling_weighted_logarithmic_mean_phonon_energy_meV": 8.7, "coupling_weighted_root_mean_square_phonon_energy_meV": 10, "lambda_times_mean_square_phonon_energy_meV2": 11, "phonon_energy_below_which_half_of_lambda_lies_meV": 8.6, "highest_phonon_energy_meV": 19}, "ground_state": {"method": "r²SCAN", "program": "our DFT code", "energy_above_hull_meV_per_atom": 0, "magnetic_order_without_4f_moments": "none"}, "notes_on_the_results": {"notes": ["With an eighth of the points on the mesh for the Fermi surface, λ comes out 3% lower. The full mesh's density of states is within 3% of the converged one. The phonons' own mesh wasn't refined. At q = (0.5, 0, 0) and q = (0.5, 0, 0.5) in the reciprocal axes of the cell that is given, where a distortion would double the primitive cell, the phonons are merely interpolated, so an instability there could be missed.", "The remaining notes are on the crystal's structure and ground state.", "Learned potentials relaxed some other structures of this formula and put them higher, and DFT didn't calculate them, so one may still be lower."]}, "run_times": {"this_property": ["Our DFT code, r²SCAN single point, 2 runs (6 atoms): 8 s (75 k-points) and 29 s (847 k-points) on 4 vCPUs (Intel Xeon).", "Our DFT code, r²SCAN relaxation (6 atoms, 320 k-points, 2 steps): 14 s on 4 vCPUs (Intel Xeon).", "Our DFT code, r²SCAN DFPT electron–phonon coupling with its ground state, Boltzmann resistivity and Eliashberg equations (6 atoms, 144 k-points, 18-point q-mesh, 3,888-point fine k- and q-mesh): 24 min on 16 vCPUs (Intel Xeon).", "Together these used 6.5 vCPU-hours."]}}